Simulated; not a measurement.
{"material": "amorphous Si₄₈B₂₇N₂₅ at 2.576 g/cm³", "family": "covalent amorphous films", "design": {"base": "Si", "second": "N", "second_percent": 25, "third": "B", "third_percent": 27, "fourth": null, "fourth_percent": 0, "packing": 98}, "nominal_atomic_percent": {"B": 27.0, "N": 25.0, "Si": 48.0}, "method": "One cell of this glass, which learned potentials quenched from the melt and DFT then relaxed. One cell's values scatter about the glass's. Springs hindered gas molecules from forming while it was hot, and where there is Si they also hinder any O from bonding to C or H. The density is an input. So fast a quench leaves far more dangling bonds than a real film has, and the composition may really crystallise or unmix. VASP then calculated the cells in r²SCAN+rVV10 at one k-point, without spin. A learned potential proposes how the ions follow a strain or a field, and directions in which it slides are pinned. That can leave one cell's modulus a fifth too high. The moduli are Voigt's averages, an upper bound. Neighbours are counted within 0.4 Å of the sum of their covalent radii but not across four-membered rings, and their means are over the atoms other than hydrogen. The mean bond length averages each kind of bond's median, and leaves out bonds to hydrogen. The formation energy is from the elements' crystals and molecules, with no correction. The electrons' responses are plain r²SCAN's. The spectrum is of independent electrons on a finer mesh, with the empty bands raised by HSE06's shift. The index is at 633 nm, from ε∞ in a finite field, with that spectrum's dispersion.", "check_against_measurements": {"summary": "Against measurements on deposited films, at their measured densities, this method's mean error, and its root-mean-square error in a change, were: Young's modulus 15% high and 31% (9 cases, and 4 with no value); index 31% high and 76% (10 cases, and 7 with no value); dielectric constant κ 4% low and 23% (13 cases, and 1 with no value). Over amorphous materials of all sorts, they were 1% high and 2% for 50 bond lengths, and 1% high and 13% for 53 coordination numbers. The index did no better than predicting no change. No formation energy or thermal conductivity was compared.", "properties": {"Young's modulus": {"bar": "missed, with an error in a change of 31%, against a bar of 22% and 143% for predicting no change", "least_change_taken_as_resolved": "37%"}, "dielectric constant κ": {"bar": "missed, with an error in a change of 23%, against a bar of 15% and 40% for predicting no change", "least_change_taken_as_resolved": "27%"}, "mean bond length": {"bar": "missed, with an error in a change of 2.7% among films, against a bar of 2% and 22% for predicting no change", "least_change_taken_as_resolved": "4%"}, "mean coordination number": {"bar": "missed, with an error in a change of 13% (15% among films), against a bar of 10% and 69% for predicting no change", "least_change_taken_as_resolved": "17%"}}, "failed": {"refractive index": "an error in a change of 76%, against a bar of 3.5% and 18% for predicting no change"}}, "atoms_in_the_cell": {"B": 27, "N": 25, "Si": 48}, "density_g_per_cm3": 2.576, "youngs_modulus_gpa": 178.689, "mean_coordination": 3.76, "mean_bond_length_angstrom": 1.945, "formation_energy_ev_per_atom": -0.227, "pressure_gpa": 0.767, "bulk_modulus_gpa": 119.355, "shear_modulus_gpa": 71.448, "hse06_gap_between_levels_at_gamma_ev": 0.461, "failures": ["It gave no response to a field. Its gap in r²SCAN is under 0.25 eV, which is too narrow for a finite field."], "structure_from_the_learned_potential": {"cubic_cell_side_angstrom": 10.866, "positions_angstrom": {"B": [[6.096, 9.844, 8.086], [6.26, 3.827, 9.69], [7.268, 9.081, 4.177], [10.656, 3.486, 4.488], [7.148, 6.407, 5.949], [1.259, 1.295, 5.746], [10.738, 6.367, 6.441], [6.311, 7.584, 4.718], [1.128, 9.55, 7.524], [10.317, 3.375, 7.9], [2.33, 2.464, 3.596], [4.809, 6.679, 7.63], [4.777, 10.659, 2.021], [6.426, 6.099, 7.464], [3.208, 8.931, 2.737], [1.973, 0.005, 9.325], [8.327, 9.007, 2.796], [3.507, 9.905, 7.597], [3.815, 2.207, 2.706], [7.758, 8.101, 5.578], [1.109, 2.947, 7.719], [8.891, 8.401, 4.312], [10.649, 6.802, 8.061], [0.955, 3.4, 3.272], [5.203, 10.793, 6.069], [0.561, 0.628, 0.456], [2.323, 7.848, 0.605]], "N": [[6.343, 8.559, 0.125], [4.918, 2.027, 7.695], [1.941, 1.357, 4.452], [4.946, 9.727, 7.087], [5.214, 6.373, 1.831], [4.69, 3.065, 1.909], [5.875, 10.697, 9.213], [2.771, 5.034, 2.045], [2.429, 9.239, 6.951], [3.63, 7.771, 10.849], [4.028, 0.637, 5.664], [1.877, 2.114, 6.819], [4.026, 0.754, 2.821], [3.248, 10.854, 8.634], [2.232, 8.151, 2.047], [2.878, 9.467, 4.067], [8.094, 0.067, 0.052], [10.709, 10.228, 0.535], [6.583, 2.607, 10.536], [4.047, 1.85, 10.413], [5.666, 0.36, 1.073], [4.478, 9.237, 2.103], [1.567, 0.957, 10.352], [1.038, 9.863, 8.932], [1.118, 7.644, 10.661]], "Si": [[7.642, 7.388, 10.52], [10.509, 4.805, 0.243], [9.29, 8.087, 8.935], [8.379, 7.254, 1.847], [10.345, 6.179, 2.076], [7.37, 5.441, 9.189], [5.337, 2.032, 0.667], [4.44, 4.707, 9.947], [10.641, 4.379, 6.21], [7.485, 4.038, 2.765], [4.915, 7.925, 6.099], [4.984, 7.946, 1.033], [3.209, 0.242, 4.229], [3.745, 6.88, 9.319], [4.569, 1.001, 9.035], [4.342, 4.842, 1.394], [1.392, 6.625, 9.21], [1.523, 3.999, 1.358], [2.795, 8.397, 5.443], [9.136, 6.566, 5.323], [1.498, 6.502, 5.228], [3.29, 5.489, 6.943], [9.404, 4.881, 3.75], [9.778, 0.564, 3.26], [0.054, 1.971, 1.957], [6.52, 10.269, 10.779], [6.379, 4.393, 5.754], [0.891, 7.702, 3.059], [8.148, 1.794, 10.411], [2.356, 4.787, 3.736], [10.557, 9.415, 4.085], [0.013, 10.503, 6.134], [8.753, 0.381, 6.697], [9.091, 3.184, 1.141], [0.126, 9.033, 10.149], [7.885, 9.099, 7.384], [6.534, 6.315, 2.993], [2.25, 4.333, 8.889], [3.688, 2.158, 6.447], [8.655, 2.212, 8.134], [6.341, 3.146, 7.775], [2.447, 2.477, 10.539], [6.959, 0.116, 5.084], [4.099, 4.128, 5.269], [7.129, 2.504, 4.484], [9.326, 2.068, 4.933], [9.109, 10.342, 1.343], [9.782, 5.095, 8.887]]}}, "structure_relaxed_by_dft": {"cubic_cell_side_angstrom": 10.866, "positions_angstrom": {"B": [[6.068, 9.812, 8.077], [6.288, 3.837, 9.717], [7.279, 9.062, 4.189], [10.73, 3.507, 4.557], [7.175, 6.335, 5.995], [1.205, 1.297, 5.72], [10.727, 6.385, 6.463], [6.276, 7.548, 4.683], [1.09, 9.593, 7.498], [10.293, 3.391, 7.933], [2.331, 2.458, 3.595], [4.822, 6.719, 7.629], [4.776, 10.662, 2.019], [6.426, 6.151, 7.528], [3.21, 8.935, 2.731], [1.956, 0.047, 9.298], [8.348, 9.068, 2.821], [3.486, 9.926, 7.577], [3.833, 2.215, 2.724], [7.707, 8.025, 5.582], [1.087, 2.91, 7.731], [8.874, 8.299, 4.289], [10.662, 6.821, 8.074], [0.974, 3.415, 3.273], [5.211, 10.757, 6.052], [0.551, 0.676, 0.45], [2.327, 7.875, 0.592]], "N": [[6.372, 8.575, 0.152], [4.898, 2.064, 7.691], [1.916, 1.356, 4.454], [4.922, 9.711, 7.081], [5.246, 6.359, 1.785], [4.708, 3.082, 1.906], [5.867, 10.685, 9.2], [2.778, 5.058, 1.998], [2.387, 9.269, 6.938], [3.636, 7.795, 10.831], [4.042, 0.625, 5.652], [1.845, 2.082, 6.829], [4.025, 0.758, 2.815], [3.228, 0.026, 8.602], [2.247, 8.127, 2.04], [2.837, 9.479, 4.044], [8.091, 0.103, 0.054], [10.696, 10.274, 0.52], [6.598, 2.596, 10.53], [4.067, 1.873, 10.391], [5.658, 0.365, 1.066], [4.48, 9.238, 2.107], [1.571, 0.997, 10.349], [0.991, 9.936, 8.901], [1.118, 7.715, 10.653]], "Si": [[7.69, 7.421, 10.605], [10.5, 4.779, 0.227], [9.28, 8.072, 8.967], [8.441, 7.228, 1.961], [10.372, 6.075, 2.106], [7.367, 5.47, 9.25], [5.342, 2.034, 0.663], [4.456, 4.714, 9.908], [10.675, 4.409, 6.255], [7.48, 4.013, 2.799], [4.862, 7.893, 6.037], [4.989, 7.955, 1.023], [3.198, 0.254, 4.228], [3.738, 6.885, 9.316], [4.572, 1.0, 9.016], [4.36, 4.843, 1.367], [1.391, 6.657, 9.216], [1.539, 4.008, 1.317], [2.769, 8.433, 5.442], [9.123, 6.51, 5.341], [1.543, 6.466, 5.305], [3.339, 5.524, 6.893], [9.416, 4.821, 3.764], [9.897, 0.519, 3.24], [0.055, 2.03, 1.959], [6.522, 10.287, 10.77], [6.38, 4.365, 5.717], [0.931, 7.629, 3.05], [8.175, 1.819, 10.409], [2.343, 4.787, 3.695], [10.572, 9.32, 4.08], [10.827, 10.489, 6.111], [8.684, 0.32, 6.735], [9.069, 3.209, 1.178], [0.113, 9.086, 10.129], [7.834, 9.029, 7.407], [6.532, 6.293, 3.004], [2.229, 4.366, 8.852], [3.66, 2.127, 6.436], [8.633, 2.207, 8.109], [6.301, 3.187, 7.771], [2.477, 2.49, 10.564], [6.964, 0.078, 5.097], [4.079, 4.087, 5.243], [7.198, 2.451, 4.489], [9.408, 2.019, 4.902], [9.097, 10.4, 1.358], [9.765, 5.131, 8.933]]}}, "run_times": ["melt and quenches on learned NEPs in LAMMPS, and an anneal on PET-MAD-S 1.6, 6 runs (100 atoms): 2,459 to 4,652 s each on 4 vCPUs (AMD EPYC, Intel Xeon).", "r²SCAN+rVV10 relaxation in VASP, 6 runs (100 atoms): 414 to 856 s each on 16 vCPUs (AMD EPYC, Intel Xeon).", "r²SCAN response to a field in VASP, with no result, 2 runs: 46 to 52 s each on 16 vCPUs (AMD EPYC, Intel Xeon).", "r²SCAN+rVV10 elastic constants in VASP, 6 runs (100 atoms): 479 to 1,155 s each on 16 vCPUs (AMD EPYC, Intel Xeon).", "HSE06 levels in VASP, 4 runs (100 atoms): 72 to 110 s each on 16 vCPUs (AMD EPYC).", "r²SCAN optical spectrum in VASP, 4 runs (100 atoms): 342 to 447 s each on 16 vCPUs (AMD EPYC, Intel Xeon).", "r²SCAN response to a field in VASP, 2 runs (100 atoms): 1,015 to 2,037 s each on 16 vCPUs (AMD EPYC, Intel Xeon).", "r²SCAN+rVV10 force constants in VASP, 2 runs (100 atoms): 700 to 947 s each on 16 vCPUs (AMD EPYC)."]}